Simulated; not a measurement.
{"title": "Electromigration: the electrons' wind on Al as it jumps into a vacancy of Al3Y", "method": "Plane-wave PAW DFT, at 570 eV with a Fermi–Dirac smearing of 0.1 eV and no spin–orbit coupling, in a cell of 96 sites at the cold lattice. r²SCAN relaxed this named jump's ends, from shaken starts, and its path, by a nudged elastic band of five images that also tried three routes to the side, and searched its start and top for lower electronic states. Other routes through the crystal weren't searched here. On a spline through that band, and with no further relaxation, 13 images (half of them by symmetry) gave self-consistent Hamiltonians on 4×4×4 k-points, which the program projected on s, p and d orbitals on 2×2×2. The highest energy is that of a parabola through the top three. The wind is from our own script, and not from that program. It sets each Hamiltonian into the infinite crystal, solves for the scattered waves at the Fermi level (broadened by 0.06 eV) to all orders, fills them as a current would with one relaxation time for all, and sums their work on the atom and its yielding neighbours. Between images it interpolates the Hamiltonians by a cubic, and takes more points of that wherever the force peaks. PBEsol, RPBE and LAK take the same path, scaled to each one's own volume of the crystal, and start from the same spin state. This is a jump in the bulk, whereas atoms in a thin line mostly move along its boundaries and faces. LAK's energies aren't given.", "our tests": "From cells of 64 sites to ones of 108 or 125, r²SCAN's K changed by 1 to 11% for the own atoms of Al, Cu and Mo, by 9 µΩ·cm (over half of a value near zero) for Rh's, and by 40% for Ni in NiAl. From about 100 sites to twice as many, it changed by 7% for that jump and by 4% for one of Al in CuAl2. Twice as many images changed it by 2% or less for Mn in Cu and Nb in Al3Nb, by 3 and 12 µΩ·cm (17% and nearly all, of values near zero) for Ir in IrAl and Rh in RhSi, and by 6 to 48% for Co in Cu, Rh, Ir, W and Co2Si, whose electronic state seems to switch on the way. A band of 11 images changed it by at most 5% in five crooked jumps, and twice the broadening raised Mo's by 11%. On unrelaxed jumps in PBEsol, a rough second route through the program's own linear response gave the force at the top within about 15% in Cu and Al and 35% in Mo. The single relaxation time is untested, and matters most where electrons and holes nearly cancel.", "lab check": "This method missed its lab check. Against 14 firmly measured effective charges times resistivities, nearly all in noble or simple metals, the main method had the wrong sign in 1 (sodium, whose cold cell distorted), and erred by a factor of 1.7 on average, with a wrong sign counted as tenfold. Against 14 less certain ones it had the wrong sign in 4, and the factor was 3.3. In transition metals its sign was wrong in 3 of 4. Most measurements include the direct force, and laboratories differ severalfold. We found none for Ru, Mo, Rh, Ir, W or a compound.", "host": {"formula": "Al3Y", "structure": "D019", "space group": "P6_3/mmc (194)", "a, b and c in r²SCAN, Å": [6.298, 6.298, 4.569]}, "jump": {"sites": "from the Al site to another", "length, Å": 3.56, "in units of a, b and c": [0.57, 0.57, 0.0], "its path, in r²SCAN": "With its copies this jump leads only among a few sites, so it carries no matter by itself."}, "result": {"about": "K is the current's work over the whole jump, divided by the jump's length, the charge e and the current density. It's negative where the atom is pushed along the electrons' flow, towards the anode, and K over the metal's resistivity is the wind's part of this jump's effective charge Z*. The field's direct force isn't in it. An element's measured Z* combines all the jumps that carry it through the crystal, and a solute's also has the flow of vacancies around it.", "the wind's coefficient K, in µΩ·cm, for a current along the jump": {"r²SCAN": -195, "PBEsol": -187, "RPBE": -203, "LAK": -203}, "K with the Fermi level 0.05 eV lower and higher, in r²SCAN": [-209, -181], "direction": "As calculated, with the current along the jump, the wind pushes it along the electrons' flow in each method, and their range is 8% of their mean. K's real sign may be the opposite, since this method often had the wrong sign against the few, uncertain measurements in transition metals.", "the size of its mean force at 10 MA/cm², in r²SCAN, eV/µm": 0.2, "the highest energy over the start, with no current, eV": {"r²SCAN": 2.13, "PBEsol": 1.85, "RPBE": 1.82}, "rates": {"about": "The common logarithm of (kT/h) exp(−E/kT), per second, for this jump once the vacancy is there, with the highest energy as E. The prefactor is assumed, so it may be a power of ten or two off. In our tests, larger cells changed such barriers by up to 7%, or by up to about 2.5 powers of ten at 105 °C.", "105 °C": {"r²SCAN": -15.5, "PBEsol": -11.8, "RPBE": -11.4}, "400 °C": {"r²SCAN": -2.8, "PBEsol": -0.7, "RPBE": -0.5}}}, "along the path, in r²SCAN": {"the atom's progress along the jump at each image, Å": [-0.02, 0.17, 0.4, 0.72, 1.07, 1.43, 1.78, 2.13, 2.48, 2.84, 3.16, 3.39, 3.57], "energy at each image, eV": [0.0, 0.1, 0.39, 0.92, 1.54, 1.98, 2.13, 1.98, 1.54, 0.92, 0.39, 0.1, 0.0], "K in each stretch between images, µΩ·cm": [-203, -215, -215, -193, -172, -177, -177, -172, -193, -215, -215, -202], "its nearest atoms in r²SCAN, Å": {"at the start": ["1 Al at 2.73", "1 Al at 2.74", "4 Al at 2.77", "2 Y at 3.06", "2 Y at 3.17"], "at the top": ["2 Y at 2.83", "1 Y at 2.84", "1 Al at 3.03", "4 Al at 3.11"]}, "the whole defect's resistivity, µΩ·cm per at.%": {"by our script, with Ziman's formula, along the jump": {"at the start": 55.4, "at the middle image": 53.8}, "at the start, as a mean over directions": {"by that formula": 39.5, "by the program's own solver, in r²SCAN": 38.4}}}, "series": ["The electrons' wind on the host atoms in conductors for wiring"], "structures, in r²SCAN": {"crystal": {"primitive vectors, Å": [[0.0, 0.0, 4.5685], [6.2984, 0.0, 0.0], [-3.1492, 5.4545, 0.0]], "atoms, Å": ["Y 0 3.6364 1.1421", "Y 3.1492 1.8182 3.4264", "Al 0 1.5817 3.4264", "Al 1.7794 4.6637 3.4264", "Al -1.7794 4.6637 3.4264", "Al 3.1492 3.8728 1.1421", "Al 1.3698 0.7909 1.1421", "Al 4.9286 0.7909 1.1421"], "supercell, in primitive vectors": [[0, 2, 0], [0, 0, 2], [3, 0, 0]]}, "the jump's two sites, Å": [[0.0, 1.5817, 3.4264], [1.7794, 4.6637, 3.4264]], "the atom and its nearest at the start, from its first site": ["Al 0.006 -0.022 0", "Al 1.365 -2.392 0", "Al -1.383 -2.386 0", "Al 1.372 -0.791 2.28", "Al 1.372 -0.79 -2.28", "Al -1.369 -0.792 -2.283", "Al -1.369 -0.794 2.284", "Y 0.004 2.056 2.246", "Y 0.003 2.056 -2.246", "Y -3.152 0.234 0", "Y 3.17 0.202 0", "Al -1.792 3.097 -0.001", "Al -0.001 -3.174 -2.293", "Al -0.002 -3.175 2.292", "Al 3.139 2.298 2.261", "Al 3.139 2.298 -2.263", "Al -3.151 2.292 -2.283", "Al -3.151 2.292 2.283", "Al 0.006 0.013 4.555", "Al 0.006 0.013 -4.555"], "the atom and its nearest at the top, from its first site": ["Al 0.939 1.514 0", "Y -0.117 2.123 -2.559", "Y -0.116 2.123 2.559", "Y 3.397 0.094 0", "Al -1.686 3.027 0", "Al 3.02 2.237 -2.195", "Al 1.353 -0.651 -2.194", "Al 3.02 2.238 2.194", "Al 1.353 -0.651 2.194", "Al 4.455 3.016 0", "Al 1.395 -2.286 0.001", "Al 1.736 4.624 -2.268", "Al -1.357 -0.731 -2.267", "Al -1.358 -0.731 2.267", "Al 1.737 4.625 2.268", "Y -0.011 5.694 0", "Y -3.159 0.245 -0.001", "Al 3.074 5.419 0.001", "Al -1.377 -2.287 -0.001"]}, "run_times": ["r²SCAN relaxation of the perfect crystal (8 atoms): 15 s on 8 vCPUs (AMD EPYC).", "r²SCAN relaxations and nudged elastic band in the DFT code (95 atoms): 2,468 s on 16 vCPUs (Intel Xeon 6975P-C).", "r²SCAN single points along a jump, with their models in local orbitals, in the DFT code (95 atoms): 2,242 s on 32 vCPUs (AMD EPYC 9755).", "PBEsol stresses of the perfect crystal, for its volume, in the DFT code (8 atoms): 25 s on 8 vCPUs (AMD EPYC).", "PBEsol single points along a jump, with their models in local orbitals, in the DFT code (95 atoms): 1,914 s on 32 vCPUs (AMD EPYC 9755).", "RPBE stresses of the perfect crystal, for its volume, in the DFT code (8 atoms): 26 s on 8 vCPUs (AMD EPYC).", "RPBE single points along a jump, with their models in local orbitals, in the DFT code (95 atoms): 1,985 s on 32 vCPUs (AMD EPYC 9755).", "LAK stresses of the perfect crystal, for its volume, in the DFT code (8 atoms): 49 s on 8 vCPUs (Intel Xeon).", "LAK single points along a jump, with their models in local orbitals, in the DFT code (95 atoms): 1,561 s on 32 vCPUs (AMD EPYC).", "r²SCAN residual resistivity in the DFT code (95 atoms): 498 s on 16 vCPUs (Intel Xeon)."]}